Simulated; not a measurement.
{"formula": "La2RuIrP2O2", "space_group": "P-4m2", "property": "Bader charges", "method": {"name": "r²SCAN, with Bader's analysis of the density", "program": "our DFT code", "known_error": "In our tests on over 100 crystals, our DFT code's and VASP's mean charges of an element differed by 0.01 e in the median, and by about 0.3 e at most, in perchlorates, where our DFT code's match a calculation with all the electrons."}, "notes": ["A Bader charge is not an oxidation state: in a salt it's usually smaller, and in an alloy it also counts how the atoms share the space.", "Our own script averages the atoms' charges, and gives any maximum of the density on a bond between two like atoms of a non-metal or metalloid to those atoms.", "Electrons between the atoms, as in an electride, count as an atom's unless the density has a maximum there.", "The values leave out spin–orbit coupling."], "structure": {"cell": {"a": 4.027, "c": 8.574}, "sites": [["La", "2g", 0, 0.5, 0.3552], ["Ru", "1a", 0, 0, 0], ["Ir", "1b", 0.5, 0.5, 0], ["P", "2g", 0, 0.5, 0.8605], ["O", "1c", 0.5, 0.5, 0.5], ["O", "1d", 0, 0, 0.5]], "relaxed_in": "r²SCAN", "starting_structure": "a calculated one from the Open Quantum Materials Database"}, "values": {"mean_charges_e": {"La": 2.01, "Ru": -0.04, "Ir": -0.51, "P": -0.39, "O": -1.34}, "mean_basin_volumes_Å3": {"La": 19.2, "Ru": 16.7, "Ir": 19.5, "P": 19.0, "O": 13.2}}, "ground_state": {"method": "r²SCAN", "program": "our DFT code", "energy_above_hull_meV_per_atom": 0, "magnetic_order": "none"}, "run_times": {"this_property": ["Our DFT code, r²SCAN single point with Bader charges (8 atoms, 576 k-points): 36 s on 4 vCPUs (AMD EPYC)."]}}